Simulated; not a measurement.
{"title": "A matched pair for the selective deposition of ZrO₂: Zr(NMe₂)₄, with SiMe₂(NMe₂)₂ as the inhibitor, on TiN(100) and on ZrO₂", "precursor": "Zr(NMe₂)₄ [tetrakis(dimethylamido)zirconium]", "inhibitor": "SiMe₂(NMe₂)₂ [bis(dimethylamino)dimethylsilane]", "co-reactant": "H₂O [water]", "series": ["Selective deposition: Zr(NMe₂)₄ [tetrakis(dimethylamido)zirconium], after each inhibitor, on two surfaces. The first is bare TiN(100), and the second is hydroxylated monoclinic ZrO₂(-111), with 4.5 bridging OH per nm²"], "method": "Plane-wave PAW DFT, on periodic slabs. Learned potentials quenched any glass and proposed the poses and paths, and r²SCAN+rVV10 refined the lowest, so it gives the structures, bond lengths and charges. The other functionals' energies are single points on those structures, with hybrids only where the slab has a gap. A lower pose or path may exist, and only a few sorts of first reaction were searched. On a layer those were up to three sorts at what is left of the surface, and one attack on the inhibitor.", "known_errors": "Such calculations failed our test of whether they predict a measured selectivity. A kinetic rule, which we fixed beforehand, turned their energies into a call of growth on one surface, on the other, or with no selectivity. It was right for 22 of 50 published cases (44%), where always saying “no selectivity” is right for 25. Of the 25 selective cases it got 6 and had 3 backwards, and it called 9 of the other 25 selective. Where all the functionals agreed it was right for 19 of 38. On 24 further cases it got 11, as does that same guess. This tests the slabs, the energies and that rule together, and says nothing of any one energy's accuracy. The simpler comparisons of rates that are given here weren't tested themselves, and neither they nor the methods' agreement should be read as a forecast of whether or where a film grows. Each surface is one small, ideal patch, which is taken to stay as it is. A rate is that of the most reactive site that was found, however scarce, so a face with few such sites can seem as reactive as one with many. Steps, grain boundaries, dirt, later reactions, the precursor's decomposition in the gas and the growth of nuclei are left out, so a ratio of first steps' rates isn't a film's selectivity. This method's transition states missed our check against measurements: r²SCAN+rVV10 put 18 of 19, mostly of small molecules on silicon and metals, lower against the gas than experiments do, and was off by 0.38 eV on average (76% of their mean size, or 3.7 decades in a rate at 250 °C), and rev-vdW-DF2 by 0.30 eV (59%). A second check judged r²SCAN+rVV10's mean errors by pass marks that we fixed beforehand. Its measurements are mostly of small molecules, and its desorptions mostly of weakly bound ones, near 200 K. The 55 free-energy barriers to desorption from metals were 22% off, mostly too high, which passes, but is no better than guessing one value for all (rev-vdW-DF2 was 30% off, mostly too low, and misses). Without Au and Ag r²SCAN+rVV10's error is 32%, which would miss. The 31 on bare oxides and graphite were 18% off, which passes (rev-vdW-DF2 was 29% off, and misses). The 20 prefactors of desorption were 1.5 decades off, mostly too high, which only just passes, but is no better than guessing one value for all. The 16 free-energy barriers to a first reaction on metals were 26% off, mostly too low, which misses (rev-vdW-DF2 was 26% off, mostly too low, and misses). The 14 free-energy barriers to a layer's decomposition on metals were 51% off, mostly too high, which misses, and is no better than guessing one value for all (rev-vdW-DF2 was 50% off, and misses). The worst was four times too high, in a perfect layer that left its fragments no free site, and 3 more layers gave no value. The 10 chances that a precursor reacts at a collision were 4.2 decades off, too high in 8, which misses, and is no better than guessing one value for all (rev-vdW-DF2 was 4.0 decades off, too high in 8, and misses). About half of those references are our estimates from the dose that saturates a face, whereas the calculation is for its best site. The 12 chances that H₂ or CH₄ reacts at a collision with a metal were 1.6 decades off, too high in 12, which passes (rev-vdW-DF2 was 1.0 decades off, too high in 10, and passes). The 43 full layers' densities were 27% off, which misses. On metals the outcome was right for 42 of 43 molecules that react on heating, and 18 of 27 that leave whole, which misses. Another 5 of its slowest cases hadn't ended. No rate was checked for a precursor of Mo, Ru or Hf, on a native oxide, or for any precursor on a layer. ", "definitions": "Energies are electronic ones, in eV, with no zero-point term. A binding energy, a top and a reaction energy count from the surface and the molecule apart, and are negative where they lie lower. A reaction's top is its highest saddle, or what stands in for one, and its products may lie higher still. Its barrier is that top above the whole molecule's bound state, as it's given. No barrier was searched between that state and the gas or a path's start, so the desorption barrier is taken as the binding's size. A reaction's values are those of the site where its path was followed, and its product may lie lower at another. A table of the fastest reaction's rates takes each method's own fastest at each temperature. But on a layer each reaction's way in from the gas was followed too, and gives the top where it's the harder step. A layer's loss counts from the intact layer, with any co-reactant apart. It's that of one of the better-held molecules, so a weaker one may go sooner, and the last ones later. A method that has no value for it is given r²SCAN+rVV10's in the fates. Those and the uptakes are a freshly dosed layer's, before any co-reactant. A star marks what is bound to the surface, and ·H a molecule or ligand that has taken up a hydrogen.", "rates": {"about": "Rates are by transition-state theory, from each named method's energies on r²SCAN+rVV10's structures, with a value for each temperature. The spread is the range of the methods' logarithms. rev-vdW-DF2 and optB88-vdW are close kin, so their agreement shows little. Gases are ideal, with their translation, rigid rotation, symmetry number and spin. Calculated vibrations are r²SCAN+rVV10's harmonic ones, of the whole molecule and of the surface's light atoms that it engages. A small imaginary one counts as real, and any under 50 cm⁻¹ is raised to that. Estimated vibrations come from a rule of ours, which turns a gas's rigid motions into soft vibrations and is fitted to calculated ones, so their prefactors are only typical ones. On 919 calculated states, most of them outside that fit, it misses the free energy's thermal part by 12% on average (about 13-fold in a rate at 280 °C), and by far more with bulky ligands, so it's shifted to match a like calculated state where there is one. For a bulky precursor that is bonded or reacting on an insulator's layer, that shift instead comes from fits of ours to how tightly its structure is held, made on about 4,000 calculated states. With each face left out in turn, they miss those states' thermal part by 5% on average (about threefold in a rate at 250 °C). They're less sure in the most crowded states, and at a top that is no saddle. On a conductor's layer the same fits are used, and are less sure, since they were made on insulators. They're corrected there by half of their mean miss on the clean face, for that precursor or else for others. Every site is taken to cover 0.2 nm², to match the calculated one, to ignore its neighbours and to trap each molecule that strikes it while it's empty. Desorption follows from that by detailed balance. “At once” marks a constant over kT/h, about 10¹³ s⁻¹, where this theory fails and no spread is given. A reaction's rate is how fast an unreacted site is converted for good, if that were its only reaction. A product can fall back until its by-product leaves, or until a further step uses it up, which is assumed to take a second. Only the time that a site spends unreacted is counted, so a rate can exceed that step's. A layer's group that leaves as a molecule counts as lost only once it's in the gas. An H atom that splits off an arriving molecule on a metal is assumed not to return. The rate includes the wait for a molecule, so it can't exceed the collisions, and methods that all reach that limit may still differ on the barrier. Tunnelling, other conformers and a weakly bound molecule's free gliding are left out, so the spread isn't the whole error. These are single steps on an ideal face, and not rates of growth.", "celsius": [150, 250, 350], "pressures_Pa": {"precursor": 10, "inhibitor": 100, "co-reactant": 100}}, "surfaces": {"TiN(100)": {"is": "bare TiN(100)", "work_function_eV": {"r²SCAN+rVV10": 2.79}}, "ZrO₂": {"is": "hydroxylated monoclinic ZrO₂(-111), with 4.5 bridging OH per nm²", "note": "Every OH bridges two Zr, whereas half of those on the like face of HfO₂ are terminal, so the two differ in their sites as well as their cation.", "slab's_band_edges_from_the_vacuum_eV": {"r²SCAN+rVV10": {"highest_filled": -6.52, "lowest_empty": -2.09}, "HSE06-D3(BJ)": {"highest_filled": -7.22, "lowest_empty": -1.67}}}}, "precursor_on_the_clean_surfaces": {"TiN(100)": {"whole_molecule": {"held_by": "1 bond between its Zr and the face's N and 3 bonds between its N and the face's Ti", "shortest_distances_Å": {"its Zr to the face's N": 2.33, "its N to the face's Ti": 2.27}, "its_most_stretched_bond": "Zr–N, by 8%", "bader_charge_of_the_bound_molecule_e": -0.29, "binding_energy_eV": {"rev-vdW-DF2": -2.66, "optB88-vdW": -2.96}, "vibrations": "calculated", "desorption": {"log10_prefactor_per_second_at_250_C": 23.9, "log10_rate_constant_per_second": {"r²SCAN+rVV10": [-12.9, -5.8, -1.1], "rev-vdW-DF2": [-6.6, -0.8, 3.2], "optB88-vdW": [-10.1, -3.6, 0.8], "spread": [6.3, 5.0, 4.3]}}}, "fastest_reaction_by_r²SCAN+rVV10_at_250_C": {"equation": "Zr(NMe₂)₄ → C₈H₂₃N₄Zr* + H*, by C–H scission, on the face's metal atoms", "doubts": ["Some of these results are doubtful; see the notes after them."], "sort": "scission of one of its C–H bonds on the face's metal atoms", "lengths_at_its_top_Å": {"C–H, parting": 1.53}, "bader_charge_of_the_gas's_atoms_at_its_end_e": -1.2, "reaction_energy_eV": {"r²SCAN+rVV10": -3.23, "rev-vdW-DF2": -2.49, "optB88-vdW": -2.82, "spread": "0.74 eV (23%)"}, "vibrations": "calculated", "log10_prefactor_per_second_at_250_C": 12.3, "notes_on_the_results": {"doubts": ["By r²SCAN+rVV10 at 250 °C its H could return within a second, so its rate holds only if that H is carried off.", "On its path the molecule comes near its periodic image, so the values include that contact."]}}, "other_reactions": [{"equation": "Zr(NMe₂)₄ → Zr(NMe₂)₃* + NMe₂*", "doubts": ["Some of these results are doubtful; see the notes after them."], "r²SCAN+rVV10": {"reaction_energy_eV": -2.54}, "notes_on_the_results": {"doubts": ["At 250 °C its product mostly falls back.", "On its path the molecule comes near its periodic image, so the values include that contact."]}}, {"equation": "Zr(NMe₂)₄ → C₈H₂₃N₄Zr* + H*, by C–H scission, with the H going to the face's N", "r²SCAN+rVV10": {"reaction_energy_eV": -2.06}, "notes_on_the_results": {"doubts": ["At 250 °C its product mostly falls back."]}}]}, "ZrO₂": {"doubts": ["Some of these results are doubtful; see the notes after them."], "whole_molecule": {"held_by": "2 bonds between its Zr and the face's O, 2 bonds between its N and the face's Zr and 1 hydrogen bond between its N and the face's H", "shortest_distances_Å": {"its Zr to the face's O": 2.18, "its N to the face's Zr": 2.41, "its N to the face's H": 1.94}, "its_most_stretched_bond": "Zr–N, by 14%", "bader_charge_of_the_bound_molecule_e": 0.07, "binding_energy_eV": {"r²SCAN+rVV10": -3.07, "rev-vdW-DF2": -2.44, "optB88-vdW": -2.83, "HSE06-D3(BJ)": -3.25, "ωB97M-V": -3.32, "spread": "0.88 eV (29%)"}, "vibrations": "calculated", "desorption": {"log10_prefactor_per_second_at_250_C": 25.5, "log10_rate_constant_per_second": {"r²SCAN+rVV10": [-9.2, -2.6, 1.9], "rev-vdW-DF2": [-1.7, 3.5, 7.0], "optB88-vdW": [-6.4, -0.2, 3.9], "HSE06-D3(BJ)": [-11.4, -4.3, 0.5], "ωB97M-V": [-12.2, -5.0, -0.1], "spread": [10.5, 8.5, 7.1]}}}, "fastest_reaction_by_r²SCAN+rVV10_at_250_C": {"equation": "O–H* + Zr(NMe₂)₄ → O–Zr(NMe₂)₃* + HNMe₂", "doubts": ["Its top is the highest structure on the lowest way through all that DFT's search calculated, and may be no true saddle.", "Some of these results are doubtful; see the notes after them."], "sort": "exchange of its NMe₂ with the face's O–H", "lengths_at_its_top_Å": {"O–H, parting": 1.18, "H–N, forming": 1.37, "Zr–O, forming": 2.15}, "reaction_energy_with_the_by_product_in_the_gas_eV": {"r²SCAN+rVV10": -3.21, "rev-vdW-DF2": -2.76, "optB88-vdW": -3.01, "HSE06-D3(BJ)": -3.55, "ωB97M-V": -3.41, "spread": "0.79 eV (25%)"}, "desorption_barrier_of_the_by_product_eV": {"r²SCAN+rVV10": 0.7, "rev-vdW-DF2": 0.63, "optB88-vdW": 0.76, "HSE06-D3(BJ)": 0.72, "ωB97M-V": 0.69, "spread": "0.13 eV (19%)"}, "vibrations": "calculated", "log10_prefactor_per_second_at_250_C": 13.0, "notes_on_the_results": {"doubts": ["An approximate top stands in for its transition state, so its rate is rough."]}}, "other_reactions": [{"equation": "Zr(NMe₂)₄ → Zr(NMe₂)₃* + NMe₂*, with further changes of bonds", "doubts": ["Some of these results are doubtful; see the notes after them."], "r²SCAN+rVV10": {"reaction_energy_eV": -4.16}, "notes_on_the_results": {"doubts": ["Another proposed path, which might be lower, came to nothing in DFT.", "Bonds other than its own changed too, and the energies include that.", "A path with a saddle 0.12 eV lower was passed over, for its poorer product or its other stages."]}}], "notes_on_the_results": {"doubts": ["The face has rearranged under the bound molecule, in that 1 of its Zr–O bonds parted. The binding includes that, and no barrier to it was searched for."]}}}, "inhibitor_on_the_clean_surfaces": {"TiN(100)": {"whole_molecule": {"held_by": "2 bonds between its N and the face's Ti", "shortest_distances_Å": {"its N to the face's Ti": 2.5}, "its_most_stretched_bond": "Si–N, by 4%", "bader_charge_of_the_bound_molecule_e": -0.07, "binding_energy_eV": {"r²SCAN+rVV10": -1.43, "rev-vdW-DF2": -1.17, "optB88-vdW": -1.4, "spread": "0.26 eV (18%)"}, "vibrations": "calculated", "desorption": {"log10_prefactor_per_second_at_250_C": 20.5, "log10_rate_constant_per_second": {"r²SCAN+rVV10": [4.8, 7.8, 9.8], "rev-vdW-DF2": [7.9, 10.3, 11.9], "optB88-vdW": [5.2, 8.2, 10.1], "spread": [3.1, 2.5, 2.1]}}}, "fastest_reaction_by_r²SCAN+rVV10_at_250_C": {"equation": "SiMe₂(NMe₂)₂ → SiMe₂(NMe₂)* + NMe₂*", "doubts": ["Some of these results are doubtful; see the notes after them."], "sort": "scission of its Si–NMe₂ bond", "lengths_at_its_top_Å": {"Si–N, parting": 2.28}, "bader_charge_of_the_gas's_atoms_at_its_end_e": 0.17, "reaction_energy_eV": {"r²SCAN+rVV10": -1.52, "rev-vdW-DF2": -1.19, "optB88-vdW": -1.42, "spread": "0.33 eV (22%)"}, "vibrations": "calculated", "log10_prefactor_per_second_at_250_C": 11.1, "notes_on_the_results": {"doubts": ["Its reaction energy is that of a lower form of the product, to which no way was calculated."]}}, "other_reactions": [{"equation": "SiMe₂(NMe₂)₂ → C₆H₁₇N₂Si* + H*, by C–H scission, with the H going to the face's N", "r²SCAN+rVV10": {"reaction_energy_eV": -0.26}, "notes_on_the_results": {"doubts": ["At 250 °C its product mostly falls back."]}}, {"equation": "SiMe₂(NMe₂)₂ → C₆H₁₇N₂Si* + H*, by C–H scission, on the face's metal atoms", "r²SCAN+rVV10": {"reaction_energy_eV": -1.25}}]}, "ZrO₂": {"doubts": ["Some of these results are doubtful; see the notes after them."], "whole_molecule": {"held_by": "2 bonds between its N and the face's Zr", "shortest_distances_Å": {"its N to the face's Zr": 2.59}, "its_most_stretched_bond": "Si–N, by 4%", "bader_charge_of_the_bound_molecule_e": 0.07, "binding_energy_eV": {"r²SCAN+rVV10": -1.58, "rev-vdW-DF2": -1.29, "optB88-vdW": -1.58, "HSE06-D3(BJ)": -1.77, "ωB97M-V": -1.74, "spread": "0.48 eV (30%)"}, "vibrations": "calculated", "desorption": {"log10_prefactor_per_second_at_250_C": 21.0, "log10_rate_constant_per_second": {"r²SCAN+rVV10": [3.9, 7.2, 9.4], "rev-vdW-DF2": [7.5, 10.1, 11.8], "optB88-vdW": [4.0, 7.3, 9.5], "HSE06-D3(BJ)": [1.7, 5.4, 7.9], "ωB97M-V": [2.0, 5.7, 8.1], "spread": [5.8, 4.7, 3.9]}}}, "fastest_reaction_by_r²SCAN+rVV10_at_250_C": {"equation": "O–H* + SiMe₂(NMe₂)₂ → O–SiMe₂(NMe₂)* + HNMe₂", "sort": "exchange of its NMe₂ with the face's O–H", "lengths_at_its_top_Å": {"O–H, parting": 1.67, "H–N, forming": 1.05, "Si–O, forming": 2.52}, "reaction_energy_with_the_by_product_in_the_gas_eV": {"r²SCAN+rVV10": -1.55, "rev-vdW-DF2": -1.38, "optB88-vdW": -1.57, "HSE06-D3(BJ)": -1.8, "ωB97M-V": -1.6, "spread": "0.42 eV (27%)"}, "desorption_barrier_of_the_by_product_eV": {"r²SCAN+rVV10": 0.46, "rev-vdW-DF2": 0.35, "optB88-vdW": 0.48, "HSE06-D3(BJ)": 0.49, "ωB97M-V": 0.48, "spread": "0.14 eV (30%)"}, "vibrations": "calculated", "log10_prefactor_per_second_at_250_C": 13.6}, "other_reactions": [{"equation": "SiMe₂(NMe₂)₂ → SiMe₂(NMe₂)* + NMe₂*", "doubts": ["Some of these results are doubtful; see the notes after them."], "r²SCAN+rVV10": {"reaction_energy_eV": -1.2}, "notes_on_the_results": {"doubts": ["A path with a saddle 0.11 eV lower was passed over, for its poorer product or its other stages.", "Its reaction energy is that of a lower form of the product, to which no way was calculated."]}}], "notes_on_the_results": {"doubts": ["The face has rearranged under the bound molecule, in that 1 of its Zr–O bonds parted. The binding includes that, and no barrier to it was searched for."]}}}, "inhibitor_layers": {"TiN(100)": {"form": "a layer of SiC₄H₁₂N and C₂H₆N from SiMe₂(NMe₂)₂, held by Si–N and N–Ti bonds (SiMe₂(NMe₂)₂ → SiC₄H₁₂N* + C₂H₆N*)", "molecules_in_the_cell": 2, "molecules_per_nm2": 1.1, "height_Å": 4.0, "bonds_to_the_face_of_its_largest_fragment": {"Si–N": {"for_each_molecule": 1.0, "mean_Å": 1.73}, "N–Ti": {"for_each_molecule": 1.0, "mean_Å": 2.36}}, "share_of_the_face_hidden_from_above": 0.72, "widest_opening_from_above_Å": 2.9, "widest_opening_with_one_missing_Å": 9.0, "energy_of_adding_the_first_eV": {"r²SCAN+rVV10": -1.53, "rev-vdW-DF2": -1.19, "optB88-vdW": -1.41, "spread": "0.34 eV (22%)"}, "loss_by_heat": {"equation": "C₄H₁₂NSi* → CH₃* + C₃H₉NSi*", "doubts": ["Only the scission of one of each molecule's Si–C bonds was searched. Its other bonds may part far sooner.", "Some of these results are doubtful; see the notes after them."], "reaction_energy_eV": {"r²SCAN+rVV10": 1.44, "rev-vdW-DF2": 1.49, "optB88-vdW": 1.44, "spread": "0.05 eV (3%)"}, "vibrations": "calculated and estimated", "log10_rate_of_crossing_its_top_per_molecule_per_second": {"r²SCAN+rVV10": [-7.1, -3.3, -0.7], "rev-vdW-DF2": [-7.4, -3.5, -0.9], "optB88-vdW": [-7.6, -3.6, -1.0], "spread": [0.5, 0.3, 0.3]}, "notes_on_the_results": {"doubts": ["By r²SCAN+rVV10 at 250 °C its product mostly falls back, so its rate of crossing is an upper limit on its decomposing by this path.", "In C₄H₁₂NSi* → CH₃* + C₃H₉NSi* nothing was followed to the gas. Its products lie where the path ended, which may be far above their lowest places. So the molecule may decompose nearly as fast as it crosses that top."]}}, "loss_by_H₂O": {"equation": "C₄H₁₂NSi* + H₂O → C₄H₁₃NOSi + H*", "doubts": ["An estimate of a top's vibrations is raised by 0.13 eV at 500 K, which is the median excess of the calculated ones in like losses.", "Some of these results are doubtful; see the notes after them."], "vibrations": "calculated and estimated", "notes_on_the_results": {"doubts": ["A constrained structure stands in for its transition state, so its rate is rough.", "This is of H₂O's binding. No bound state of the whole molecule was found."]}}}, "ZrO₂": {"form": "a layer of SiC₄H₁₂N from SiMe₂(NMe₂)₂, held by Si–O and N–Zr bonds, in place of some of the face's H (SiMe₂(NMe₂)₂ + H* → SiC₄H₁₂N* + C₂H₇N)", "molecules_in_the_cell": 3, "molecules_per_nm2": 2.3, "height_Å": 4.0, "bonds_to_the_face": {"Si–O": {"for_each_molecule": 1.0, "mean_Å": 1.61}, "N–Zr": {"for_each_molecule": 1.0, "mean_Å": 2.64}}, "share_of_the_face_hidden_from_above": 0.89, "widest_opening_from_above_Å": 1.6, "widest_opening_with_one_missing_Å": 6.4, "face's_protons_left_in_the_cell": {"O–H": 3}, "energy_of_adding_the_first_eV": {"r²SCAN+rVV10": -1.61, "rev-vdW-DF2": -1.39, "optB88-vdW": -1.58, "HSE06-D3(BJ)": -1.72, "ωB97M-V": -1.71, "spread": "0.33 eV (20%)"}, "loss_by_heat": {"equation": "C₄H₁₂NOSi* + H* → C₄H₁₃NOSi", "doubts": ["Some of these results are doubtful; see the notes after them."], "note": "In r²SCAN+rVV10 its top is crossed far faster than this, and the rate is set by the escape of what leaves.", "reaction_energy_with_the_by_product_adsorbed_eV": {"r²SCAN+rVV10": 0.81, "rev-vdW-DF2": 0.76, "optB88-vdW": 0.81, "HSE06-D3(BJ)": 0.78, "ωB97M-V": 0.87, "spread": "0.11 eV (14%)"}, "reaction_energy_with_the_by_product_in_the_gas_eV": {"r²SCAN+rVV10": 2.8, "rev-vdW-DF2": 2.45, "optB88-vdW": 2.79, "HSE06-D3(BJ)": 2.96, "ωB97M-V": 3.06, "spread": "0.61 eV (22%)"}, "vibrations": "calculated", "log10_rate_per_molecule_per_second": {"r²SCAN+rVV10": [-11.5, -5.4, -1.2], "rev-vdW-DF2": [-7.3, -2.0, 1.6], "optB88-vdW": [-11.4, -5.3, -1.2], "HSE06-D3(BJ)": [-13.4, -6.9, -2.5], "ωB97M-V": [-14.6, -7.9, -3.3], "spread": [7.3, 5.9, 4.9]}, "notes_on_the_results": {"doubts": ["Its saddle is very loose, or another motion's."]}}, "loss_by_H₂O": {"equation": "C₄H₁₂NOSi* + H₂O → C₄H₁₃NOSi + OH*", "doubts": ["Some of these results are doubtful; see the notes after them."], "vibrations": "calculated", "notes_on_the_results": {"doubts": ["A stretch of its way has no located saddle, and a higher one may lie there."]}}}}, "precursor_on_a_full_layer": {"TiN(100)": {"note": "These take the layer as given, though r²SCAN+rVV10 doesn't show it to stay at 350 °C.", "cell": "1.78 nm², with 214 atoms in the slab and its layer, 2×2 k-points and a cutoff of 510 eV", "not_searched": ["The clean face's reaction Zr(NMe₂)₄ → C₈H₂₃N₄Zr* + H*, by C–H scission, with the H going to the face's N wasn't searched here.", "The clean face's reaction Zr(NMe₂)₄ → Zr(NMe₂)₃* + NMe₂* wasn't searched here.", "The products of scission of one of its C–H bonds on the face's metal atoms didn't keep their bonds as DFT relaxed them."], "whole_molecule": {"held_by": "no bond or hydrogen bond, going by distances", "shortest_distances_Å": {"its Zr to an inhibitor's H": 2.95}, "height_of_its_Zr_above_the_undisturbed_layer's_highest_heavy_atom_Å": 3.0, "bader_charge_of_the_bound_molecule_e": 0.0, "binding_energy_eV": {"r²SCAN+rVV10": -0.87, "rev-vdW-DF2": -0.69, "optB88-vdW": -1.01, "spread": "0.32 eV (37%)"}, "vibrations": "estimated", "desorption": {"log10_prefactor_per_second_at_250_C": 19.0, "log10_rate_constant_per_second": {"r²SCAN+rVV10": [10.0, 11.7, 12.9], "rev-vdW-DF2": [12.0, "at once", "at once"], "optB88-vdW": [8.2, 10.3, 11.7], "spread": [3.8, null, null]}}}}, "ZrO₂": {"whole_molecule": {"held_by": "no bond or hydrogen bond, going by distances", "shortest_distances_Å": {"its N to an inhibitor's H": 2.51}, "height_of_its_Zr_above_the_undisturbed_layer's_highest_heavy_atom_Å": 3.4, "bader_charge_of_the_bound_molecule_e": 0.01, "binding_energy_eV": {"r²SCAN+rVV10": -0.62, "rev-vdW-DF2": -0.54, "optB88-vdW": -0.82, "HSE06-D3(BJ)": -0.7, "ωB97M-V": -0.7, "spread": "0.28 eV (45%)"}, "vibrations": "estimated", "desorption": {"log10_rate_constant_per_second": {"r²SCAN+rVV10": [12.9, "at once", "at once"], "rev-vdW-DF2": ["at once", "at once", "at once"], "optB88-vdW": [10.6, 12.2, "at once"], "HSE06-D3(BJ)": [12.0, "at once", "at once"], "ωB97M-V": [12.0, "at once", "at once"]}}}, "notes_on_the_results": {"doubts": ["The search met a form of the layer that lies 0.27 eV below the one that it was given, and its energies count from that."]}}}, "precursor_on_a_layer_with_one_molecule_missing": {"TiN(100)": {"note": "These take the layer as given, though r²SCAN+rVV10 doesn't show it to stay at 350 °C.", "cell": "1.78 nm², with 187 atoms in the slab and its layer, 2×2 k-points and a cutoff of 510 eV", "not_searched": ["No further reaction was searched, since in the learned potential the precursor reacts freely with the face itself."], "whole_molecule": {"held_by": "bonding of its Zr to the face's N and bonding of its N to the face's Ti", "shortest_distances_Å": {"its N to the face's Ti": 2.28, "its Zr to the face's N": 2.33}, "height_of_its_Zr_above_the_undisturbed_layer's_highest_heavy_atom_Å": -0.5, "bader_charge_of_the_bound_molecule_e": -0.28, "binding_energy_eV": {"r²SCAN+rVV10": -3.22, "rev-vdW-DF2": -2.71, "optB88-vdW": -3.05, "spread": "0.51 eV (16%)"}, "vibrations": "estimated", "desorption": {"log10_prefactor_per_second_at_250_C": 24.7, "log10_rate_constant_per_second": {"r²SCAN+rVV10": [-12.3, -5.2, -0.4], "rev-vdW-DF2": [-6.1, -0.2, 3.8], "optB88-vdW": [-10.3, -3.6, 1.0], "spread": [6.2, 5.0, 4.2]}}}, "fastest_reaction_by_r²SCAN+rVV10_at_250_C": {"equation": "Zr(NMe₂)₄ → C₈H₂₃N₄Zr* + H*, by C–H scission, on the face's metal atoms", "doubts": ["Some of these results are doubtful; see the notes after them."], "sort": "scission of one of its C–H bonds on the face's metal atoms", "lengths_at_its_top_Å": {"C–H, parting": 1.54}, "reaction_energy_eV": {"r²SCAN+rVV10": -2.76, "rev-vdW-DF2": -2.01, "optB88-vdW": -2.39, "spread": "0.75 eV (27%)"}, "vibrations": "estimated", "log10_prefactor_per_second_at_250_C": 12.7, "notes_on_the_results": {"doubts": ["By r²SCAN+rVV10 at 250 °C its H could return within a second, so its rate holds only if that H is carried off."]}}}, "ZrO₂": {"not_searched": ["The products of scission of its Zr–NMe₂ bond didn't keep their bonds as DFT relaxed them."], "whole_molecule": {"held_by": "bonding of its Zr to the face's O and bonding of its N to the face's Zr", "shortest_distances_Å": {"its N to the face's Zr": 2.45, "its Zr to the face's O": 2.31}, "height_of_its_Zr_above_the_undisturbed_layer's_highest_heavy_atom_Å": -0.8, "bader_charge_of_the_bound_molecule_e": 0.06, "binding_energy_eV": {"r²SCAN+rVV10": -2.08, "rev-vdW-DF2": -1.56, "optB88-vdW": -2.06, "HSE06-D3(BJ)": -2.18, "ωB97M-V": -2.36, "spread": "0.80 eV (38%)"}, "vibrations": "estimated", "desorption": {"log10_prefactor_per_second_at_250_C": 24.6, "log10_rate_constant_per_second": {"r²SCAN+rVV10": [1.0, 5.6, 8.6], "rev-vdW-DF2": [7.2, 10.6, 12.8], "optB88-vdW": [1.3, 5.8, 8.8], "HSE06-D3(BJ)": [-0.2, 4.6, 7.8], "ωB97M-V": [-2.3, 2.9, 6.3], "spread": [9.5, 7.7, 6.5]}}}, "fastest_reaction_by_r²SCAN+rVV10_at_250_C": {"equation": "O–H* + Zr(NMe₂)₄ → O–Zr(NMe₂)₃* + HNMe₂", "sort": "exchange of its NMe₂ with the face's O–H", "lengths_at_its_top_Å": {"O–H, parting": 1.14, "H–N, forming": 1.4, "Zr–O, forming": 2.81}, "reaction_energy_with_the_by_product_in_the_gas_eV": {"r²SCAN+rVV10": -2.54, "rev-vdW-DF2": -2.09, "optB88-vdW": -2.46, "HSE06-D3(BJ)": -2.83, "ωB97M-V": -2.84, "spread": "0.75 eV (30%)"}, "desorption_barrier_of_the_by_product_eV": "The products lie under 0.1 eV higher apart than where the path ended, which may be a strained state.", "vibrations": "estimated", "log10_prefactor_per_second_at_250_C": 11.9}, "other_reactions": [{"equation": "O–[C₄H₁₂NSi]* + Zr(NMe₂)₄ → O–Zr(NMe₂)₃* + [C₄H₁₂NSi]NMe₂*, where the inhibitor's group is in square brackets", "doubts": ["Some of these results are doubtful; see the notes after them."], "r²SCAN+rVV10": {"reaction_energy_eV": 0.38}, "notes_on_the_results": {"doubts": ["Its saddle wasn't followed down to the reactants and the products.", "Other bonds changed too, or an inhibitor was pushed up, and the energies include that."]}}]}}, "comparison": {"about": "These are calculated steps on ideal slabs, and no forecast of whether or where a film grows, even where the methods agree. A rule that we built on such steps called 22 of 50 published cases of selective deposition rightly (44%), where always saying “no selectivity” gets 25. What follows comes from the same states as the rates above. The precursor's uptake is how often an empty site gains it for at least a second. Where the bound molecule stays that long, every collision is assumed to count, less any that a calculated saddle before that state turns back. Otherwise it's the collisions times the chance of its likeliest reaction that leaves its central atom there. It has a range where a product can fall back or carry that atom off, or where the whole molecule, if it ignored its neighbours, would fill most sites but leaves within a second, as the further step that uses that state up takes a second or no time. Where r²SCAN+rVV10 has a by-product leave within that second, its calculated exit is the further step, and gives no range. By our own criterion the inhibitor stays where a lone molecule takes the layer's form within 100 s at 100 Pa, and then can't return to the gas within a second. A form that loses an H to a metal, or an acidic one to a bare metallic nitride's N or a metal's adsorbed O (whose hop to the metal is assumed), stays instead unless it's over 0.2 eV uphill in free energy, with that H adsorbed or gone as H₂ at 0.1 Pa, and always where we lack the H's energy. The layer is then taken to be complete, unless heat removes one of its molecules, or takes one over the top of a scission on a metal (other than a β hydrogen's), within a second, which may only thin it, and the precursor then has no rate. Nor has it where a form that wouldn't last crosses such a top, or loses one of two fragments other than H, sooner than it returns to the gas. Otherwise, where no form stays the surface is taken to be clean, though a few molecules may still break there, and where only another form does, whose layer wasn't calculated, the precursor has no rate. A layer is full by our own cut-off on what a further molecule gains, and a missing molecule's site is as it was before the inhibitor came. Further bonds, cross-links and reactions of a molecule's leftover ligands are left out, and only a few sorts of loss were searched. A form that has given off a by-product is assumed not to return, though on a hydroxylated oxide it might, by taking a neighbouring OH's proton.", "the_inhibitor's_fate": {"TiN(100)": {"note": "These leave out a possible way of decomposing, which wasn't searched.", "r²SCAN+rVV10": ["stays", "stays", "doesn't stay"], "rev-vdW-DF2": ["reacts too slowly to stay", "doesn't stay", "doesn't stay"], "optB88-vdW": ["stays", "stays", "doesn't stay"]}, "ZrO₂": {"r²SCAN+rVV10": ["stays", "stays", "stays"], "rev-vdW-DF2": ["stays", "stays", "thins or decomposes"], "optB88-vdW": ["stays", "stays", "stays"], "HSE06-D3(BJ)": ["stays", "stays", "stays"], "ωB97M-V": ["stays", "stays", "stays"]}}, "log10_of_the_precursor's_uptake_on_TiN(100)_over_that_on_ZrO₂": {"without the inhibitor": {"r²SCAN+rVV10": [0.0, 0.0, 0.0], "rev-vdW-DF2": [0.0, 0.0, 0.0], "optB88-vdW": [0.0, 0.0, 0.0], "spread": [0.0, 0.0, 0.0]}}, "at_250_C": {"without the inhibitor": "By r²SCAN+rVV10, on TiN(100) the precursor binds by 3.2 eV and stays, and is assumed to be taken up at every collision, which is an upper limit, as any barrier on its way in is left out. On ZrO₂ the precursor binds by 3.1 eV and stays, and is assumed to be taken up at every collision, which is an upper limit, as any barrier on its way in is left out. On ZrO₂ the face has to rearrange to reach its bound state. Its calculated uptake is within tenfold on the two by all 3 methods. It's over 1 s⁻¹ on both by all 3 methods."}}, "run_times": {"about": "Measured hours of all the calculations that this pair draws on, most of which other records share. A card is a GPU.", "programs": ["dft", "dft", "PET-MAD-S 1.6.0", "dft-python", "simple-dftd3 1.7"], "r²SCAN+rVV10": {"core_hours": 1898.64}, "rev-vdW-DF2": {"core_hours": 150.74}, "optB88-vdW": {"core_hours": 144.22}, "HSE06-D3(BJ)": {"core_hours": 79.66, "card_hours": 0.21}, "ωB97M-V": {"core_hours": 341.08, "card_hours": 0.43}, "searches, and other runs": {"core_hours": 1101.6, "card_hours": 0.29}}}